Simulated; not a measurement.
{"formula": "RbNbO(SO4)2", "space_group": "Pnma", "property": "spin–orbit splittings at the band edges", "method": {"name": "r²SCAN with spin–orbit coupling", "program": "dft", "known_error": "In our tests on 11 semiconductors with no atom heavier than tellurium, r²SCAN's split-off energies were typically 5% under the measured ones (in Carrier and Wei, arXiv:cond-mat/0403409), while its gaps are usually too narrow, and its spin splittings have had only one test against measurement (Sakano et al., arXiv:1205.3005)."}, "notes": ["The bands, and so the gap, were made self-consistent with spin–orbit coupling, with no atom moved.", "The crystal has an inversion, which with time reversal keeps every level twofold, so no band's spins are split.", "Coordinates of k are in the reciprocal axes of the conventional cell.", "The remaining notes are on the crystal's structure and ground state.", "In a wide-gap oxide of Ti, V, Nb, Ta, Mo or W, the gap in r²SCAN is typically 0 to 15% below the measured edge of absorption, by our tests."], "structure": {"cell": {"a": 17.075, "b": 5.207, "c": 8.861}, "sites": [["Rb", "4c", 0.0632, 0.25, 0.1612], ["Nb", "4c", 0.3095, 0.25, 0.0735], ["S", "4c", 0.0666, 0.25, 0.626], ["S", "4c", 0.3072, 0.25, 0.4734], ["O", "4c", 0.0074, 0.25, 0.7417], ["O", "4c", 0.0417, 0.25, 0.4716], ["O", "4c", 0.2684, 0.25, 0.3266], ["O", "4c", 0.338, 0.25, 0.8907], ["O", "4c", 0.3915, 0.25, 0.4709], ["O", "8d", 0.1209, 0.0227, 0.6563], ["O", "8d", 0.2205, 0.5189, 0.0616]], "relaxed_in": "r²SCAN", "starting_structure": "a calculated one from the Materials Project"}, "values": {"r²SCAN_gap_without_the_coupling_eV": 3.42, "r²SCAN_gap_with_the_coupling_eV": 3.42, "valence_top_at": "near k = (0, 0.17, 0)", "conduction_bottom_at": "Γ", "valence_spin_splitting_meV": 0, "valence_spin_splitting_coefficient_α_eV_Å": 0, "conduction_spin_splitting_meV": 0, "conduction_spin_splitting_coefficient_α_eV_Å": 0}, "ground_state": {"method": "r²SCAN", "program": "dft", "energy_above_hull_meV_per_atom": 0, "magnetic_order": "none"}, "notes_on_the_results": {"notes": ["Without the coupling, neither edge is a threefold level that lies clear of the other bands, so no split-off energy is given."]}, "run_times": {"this_property": ["r²SCAN+SOC single point with band energies (52 atoms, 12 k-points, with a search for the band edges over many further k-points): 50 s on 16 vCPUs (AMD EPYC)."]}}